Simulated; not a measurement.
{"formula": "Ru5AuAl6", "space_group": "Immm", "property": "Mössbauer parameters", "of": {"nucleus": "197Au"}, "method": {"name": "r²SCAN", "program": "dft", "known_error": "Those of linear gold(I) were 11 to 38% too small, and those of square-planar gold(III) up to 1.9 mm/s off, most of all where the measured one is near zero."}, "notes": ["Spin–orbit coupling is left out, which can move the gradients at and beside Au. In our tests it moved some heavy elements' by next to nothing, and Bi's in Bi₂Se₃ by over half.", "Where the asymmetry is near 1, the signs and Vzz's axis say little.", "The line was fitted to shifts from −1.47 to +2.45 mm/s, so one outside that range may be further off."], "structure": {"cell": {"a": 4.242, "b": 6.04, "c": 12.679}, "sites": [["Ru", "2a", 0, 0, 0], ["Ru", "4i", 0, 0, 0.3428], ["Ru", "4j", 0.5, 0, 0.1691], ["Au", "2d", 0.5, 0, 0.5], ["Al", "4h", 0, 0.2727, 0.5], ["Al", "8l", 0, 0.238, 0.1739]], "relaxed_in": "r²SCAN", "starting_structure": "a guess, made by putting other elements into another crystal's structure, and relaxing or resizing it with learned potentials"}, "values": {"sites": {"Au": {"isomer_shift_mm_per_s": null, "quadrupole_splitting_mm_per_s": -1.09, "Vzz_1e21_V_per_m2": -9.25, "asymmetry": 0.84, "Vzz_axis": "along a"}}}, "ground_state": {"method": "r²SCAN", "program": "dft", "energy_above_hull_meV_per_atom": 0, "magnetic_order": "none"}, "notes_on_the_results": {"notes": ["The parameters are for atoms at rest. Velocities are for the γ ray of 77.3 keV. The splitting has the sign of eQVzz, for the ground level's tabulated quadrupole moment Q of +547 mb (Stone, IAEA, INDC(NDS)-0833, 2021).", "At Au the isomer shift comes out as +2.86 mm/s.", "At Au, a coarser mesh of k-points changes the quadrupole splitting by 0.08 mm/s.", "By Löwdin's projections in the DFT code, Au's d orbitals hold 9.51 electrons, and dxy + dx²−y² − (dxz + dyz)/2 − dz² is 0.00, with z along the axis of Vzz. These counts move charge from anions to cations, so they compare only between sites with like neighbours, and to about 0.03 electron. A positive imbalance makes Vzz more positive, but uneven p orbitals, which aren't counted, often outweigh it.", "The isomer shift is against a source in Pt, from the density at the nucleus by a straight line that is fitted to the measured shifts of 12 sites. It misses those by nearly a fifth of their range, so the shift isn't given as a value."]}, "run_times": {"this_property": ["r²SCAN single point with electric field gradients (12 atoms, 1,125 k-points): 87 s on 4 vCPUs (Intel Xeon).", "r²SCAN single point with electric field gradients on a coarser k-mesh as a check (12 atoms, 540 k-points): 40 s on 4 vCPUs (Intel Xeon).", "r²SCAN single point (12 atoms, 540 k-points): 29 s on 4 vCPUs (AMD EPYC).", "Together these used 10 vCPU-minutes."]}}